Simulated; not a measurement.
{"series": "Permittivity and gap: rutile TiO₂ with 1 Al for Ti and 1 Ta for Ti in 8 formula units, in the lowest arrangement found, as a (hkl) film clamped to the lattice of RuO₂", "what_changes": "the film's plane", "about": "These values are gathered from the members' own records, and the series may have further members that aren't given here. A pair of members is compared in the methods that have both. The methods disagree on it if two put it in opposite orders, each by more than any stated margin, and it's otherwise too close to tell if one is within that margin. Signs are counted likewise. A percentage is null where the mean size is within the margin. Agreement between methods doesn't show that they're right.", "quantities": [{"quantity": "1000 over the static permittivity normal to the film", "methods_and_checks": ["DFT in VASP at 0 K, in small ordered cells, from structures that the learned potential PET-MAD proposed. Each functional has its own relaxations. A ferroelectric cell's permittivity is that of one frozen domain. So a dopant or strain that makes it more polar can lower it here, and yet raise it at room temperature, by bringing the Curie point nearer. No such permittivity has a check against measurements. Of the checks against measurements that bear on such cells, r²SCAN+rVV10 passed 1 and missed 4, as the members' records say. It missed the check of changes with doping and alloying. A doped cell is one arrangement in one shape of cell, either of which can decide the sign of a change. Undoped rutile TiO₂ is much too soft here. Its permittivity in r²SCAN+rVV10 is about 270 along a and 440 along c, against a measured 90 and 167 at room temperature, and 115 and 251 at 4 K (Samara and Peercy). So it probably turns polar too readily with strain or dopants. In PBEsol even the stress-free crystal distorts, by its vibration at (½, ½, ¼), which the real one doesn't."], "members": [{"member": "(101)", "note": "As the cell repeats, its added Al and Ta atoms form endless rows of sites under 4.7 Å apart. By formal charges, its ions' shifts give a polarisation in µC/cm² of 6.9 in r²SCAN+rVV10, 7.9 in PBEsol and 6.8 in the LDA. Its own record lists a doubt.", "r²SCAN+rVV10": 9.5, "PBEsol": 7.7, "LDA": 9.8}, {"member": "(110)", "note": "As the cell repeats, its added Al and Ta atoms form endless rows of sites under 4.7 Å apart. By formal charges, its ions' shifts give a polarisation in µC/cm² of 14.3 in r²SCAN+rVV10, 15.9 in PBEsol and 14.2 in the LDA. Its own record lists a doubt.", "r²SCAN+rVV10": 10.4, "PBEsol": 11.4, "LDA": 8.9}], "agreement": {"margin": 0.3, "all methods": {"on_each_member's_sign": {"agree": 2, "disagree": 0}, "on_each_pair's_order": {"agree": 0, "disagree": 1}}, "PBEsol against r²SCAN+rVV10": {"on_each_member's_sign": {"agree": 2, "disagree": 0}, "on_each_pair's_order": {"agree": 1, "disagree": 0}, "mean_difference": -0.4, "mean_absolute_difference_as_percent_of_the_mean_size": 14.1, "mean_absolute_difference_in_changes_between_members_as_percent_of_their_mean_size": 311.1}, "LDA against r²SCAN+rVV10": {"on_each_member's_sign": {"agree": 2, "disagree": 0}, "on_each_pair's_order": {"agree": 0, "disagree": 1}, "mean_difference": -0.6, "mean_absolute_difference_as_percent_of_the_mean_size": 9.0, "mean_absolute_difference_in_changes_between_members_as_percent_of_their_mean_size": 200.0}}}, {"quantity": "1000 over the mean static permittivity", "methods_and_checks": ["DFT in VASP at 0 K, in small ordered cells, from structures that the learned potential PET-MAD proposed. Each functional has its own relaxations. A ferroelectric cell's permittivity is that of one frozen domain. So a dopant or strain that makes it more polar can lower it here, and yet raise it at room temperature, by bringing the Curie point nearer. No such permittivity has a check against measurements. Of the checks against measurements that bear on such cells, r²SCAN+rVV10 passed 1 and missed 4, as the members' records say. It missed the check of changes with doping and alloying. A doped cell is one arrangement in one shape of cell, either of which can decide the sign of a change. Undoped rutile TiO₂ is much too soft here. Its permittivity in r²SCAN+rVV10 is about 270 along a and 440 along c, against a measured 90 and 167 at room temperature, and 115 and 251 at 4 K (Samara and Peercy). So it probably turns polar too readily with strain or dopants. In PBEsol even the stress-free crystal distorts, by its vibration at (½, ½, ¼), which the real one doesn't."], "members": [{"member": "(101)", "note": "As the cell repeats, its added Al and Ta atoms form endless rows of sites under 4.7 Å apart. By formal charges, its ions' shifts give a polarisation in µC/cm² of 6.9 in r²SCAN+rVV10, 7.9 in PBEsol and 6.8 in the LDA. Its own record lists a doubt.", "r²SCAN+rVV10": 9.9, "PBEsol": 8.8, "LDA": 10.2}, {"member": "(110)", "note": "As the cell repeats, its added Al and Ta atoms form endless rows of sites under 4.7 Å apart. By formal charges, its ions' shifts give a polarisation in µC/cm² of 14.3 in r²SCAN+rVV10, 15.9 in PBEsol and 14.2 in the LDA. Its own record lists a doubt.", "r²SCAN+rVV10": 8.9, "PBEsol": 8.7, "LDA": 8.4}], "agreement": {"margin": 0.3, "all methods": {"on_each_member's_sign": {"agree": 2, "disagree": 0}, "on_each_pair's_order": {"agree": 0, "disagree": 0, "too_close_to_tell": 1}}, "PBEsol against r²SCAN+rVV10": {"on_each_member's_sign": {"agree": 2, "disagree": 0}, "on_each_pair's_order": {"agree": 0, "disagree": 0, "too_close_to_tell": 1}, "mean_difference": -0.65, "mean_absolute_difference_as_percent_of_the_mean_size": 6.9, "mean_absolute_difference_in_changes_between_members_as_percent_of_their_mean_size": 90.0}, "LDA against r²SCAN+rVV10": {"on_each_member's_sign": {"agree": 2, "disagree": 0}, "on_each_pair's_order": {"agree": 1, "disagree": 0}, "mean_difference": -0.1, "mean_absolute_difference_as_percent_of_the_mean_size": 4.3, "mean_absolute_difference_in_changes_between_members_as_percent_of_their_mean_size": 80.0}}}, {"quantity": "the permittivity between fields of ±1 MV/cm normal to the film", "methods_and_checks": ["DFT in VASP at 0 K, in small ordered cells, from structures that the learned potential PET-MAD proposed. Each functional has its own relaxations. Of the checks against measurements that bear on such cells, r²SCAN+rVV10 passed none and missed 1, as the members' records say. A doped cell is one arrangement in one shape of cell, either of which can decide the sign of a change."], "members": [{"member": "(101)", "note": "As the cell repeats, its added Al and Ta atoms form endless rows of sites under 4.7 Å apart. Its own record lists a doubt.", "r²SCAN+rVV10": 103.0, "PBEsol": 124.0, "LDA": 101.0}, {"member": "(110)", "note": "As the cell repeats, its added Al and Ta atoms form endless rows of sites under 4.7 Å apart. The field switches it in r²SCAN+rVV10 and the LDA. Its own record lists a doubt.", "r²SCAN+rVV10": 186.0, "PBEsol": 191.0, "LDA": 188.0}], "agreement": {"margin": 5.6, "all methods": {"on_each_member's_sign": {"agree": 2, "disagree": 0}, "on_each_pair's_order": {"agree": 1, "disagree": 0}}, "PBEsol against r²SCAN+rVV10": {"on_each_member's_sign": {"agree": 2, "disagree": 0}, "on_each_pair's_order": {"agree": 1, "disagree": 0}, "mean_difference": 13.0, "mean_absolute_difference_as_percent_of_the_mean_size": 9.0, "mean_absolute_difference_in_changes_between_members_as_percent_of_their_mean_size": 19.3}, "LDA against r²SCAN+rVV10": {"on_each_member's_sign": {"agree": 2, "disagree": 0}, "on_each_pair's_order": {"agree": 1, "disagree": 0}, "mean_difference": 0.0, "mean_absolute_difference_as_percent_of_the_mean_size": 1.4, "mean_absolute_difference_in_changes_between_members_as_percent_of_their_mean_size": 4.8}}}, {"quantity": "the gap, in eV", "methods_and_checks": ["DFT in VASP at 0 K, in small ordered cells, from structures that the learned potential PET-MAD proposed. Each functional has its own relaxations, but for the hybrids and any G₀W₀, which are on the r²SCAN+rVV10 structures. Of the checks against measurements that bear on such cells, HSE06 passed 1 and missed none, as the members' records say. A doped cell is one arrangement in one shape of cell, either of which can decide the sign of a change."], "members": [{"member": "(101)", "note": "As the cell repeats, its added Al and Ta atoms form endless rows of sites under 4.7 Å apart. Its own record lists a doubt.", "r²SCAN+rVV10": 2.4, "PBEsol": 2.03, "LDA": 2.01, "HSE06": 3.62, "dielectric-dependent hybrid": 3.38}, {"member": "(110)", "note": "As the cell repeats, its added Al and Ta atoms form endless rows of sites under 4.7 Å apart. Its own record lists a doubt.", "r²SCAN+rVV10": 2.44, "PBEsol": 2.08, "LDA": 2.04, "HSE06": 3.64, "dielectric-dependent hybrid": 3.41}], "agreement": {"margin": 0.02, "all methods": {"on_each_member's_sign": {"agree": 2, "disagree": 0}, "on_each_pair's_order": {"agree": 0, "disagree": 0, "too_close_to_tell": 1}}, "PBEsol against r²SCAN+rVV10": {"on_each_member's_sign": {"agree": 2, "disagree": 0}, "on_each_pair's_order": {"agree": 1, "disagree": 0}, "mean_difference": -0.365, "mean_absolute_difference_as_percent_of_the_mean_size": 15.1, "mean_absolute_difference_in_changes_between_members_as_percent_of_their_mean_size": 25.0}, "LDA against r²SCAN+rVV10": {"on_each_member's_sign": {"agree": 2, "disagree": 0}, "on_each_pair's_order": {"agree": 1, "disagree": 0}, "mean_difference": -0.395, "mean_absolute_difference_as_percent_of_the_mean_size": 16.3, "mean_absolute_difference_in_changes_between_members_as_percent_of_their_mean_size": 25.0}, "HSE06 against r²SCAN+rVV10": {"on_each_member's_sign": {"agree": 2, "disagree": 0}, "on_each_pair's_order": {"agree": 0, "disagree": 0, "too_close_to_tell": 1}, "mean_difference": 1.21, "mean_absolute_difference_as_percent_of_the_mean_size": 50.0, "mean_absolute_difference_in_changes_between_members_as_percent_of_their_mean_size": 50.0}, "dielectric-dependent hybrid against r²SCAN+rVV10": {"on_each_member's_sign": {"agree": 2, "disagree": 0}, "on_each_pair's_order": {"agree": 1, "disagree": 0}, "mean_difference": 0.975, "mean_absolute_difference_as_percent_of_the_mean_size": 40.3, "mean_absolute_difference_in_changes_between_members_as_percent_of_their_mean_size": 25.0}}}]}